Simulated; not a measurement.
{"formula": "Fr3EuF6", "space_group": "R-3m", "property": "band gap", "method": {"name": "HSE06, without phonons or spin–orbit coupling", "program": "dft", "known_error": "We have no test on trivalent europium, whose empty 4f level may set the gap, and in our tests on three chalcogenides of divalent europium, whose gaps start from 4f levels, HSE06 was 1 to 1.5 eV narrower than the measured gap."}, "notes": ["The least direct gap is taken within one spin.", "Spin–orbit coupling, which is left out, splits a partly filled f shell, and may change this gap markedly.", "Coordinates of k are in the reciprocal axes of the conventional cell.", "The remaining notes are on the crystal's structure and ground state.", "Nearly all the compounds of Fr from which the hull is built are copies of like elements' compounds, so a missing competing phase is likelier than usual.", "r²SCAN puts Eu's filled 4f levels too high, which narrows the gap of a compound of divalent Eu or closes it, and its volume can be 5% too small. It also binds trivalent Eu too weakly, by about 0.6 eV for each Eu atom beyond its usual error, in our test against measurement.", "r²SCAN can choose the wrong magnetic order, or give one to a crystal that really has none."], "caution": "The crystal's structure or ground state is in some doubt; see the notes after the results.", "structure": {"cell": {"a": 6.838, "c": 20.18}, "sites": [["Fr", "3a", 0, 0, 0], ["Fr", "6c", 0, 0, 0.2207], ["Eu", "3b", 0, 0, 0.5], ["F", "18h", 0.1588, 0.8412, 0.5594]], "relaxed_in": "r²SCAN", "starting_structure": "a guess, made by putting other elements into another crystal's structure, with its cell estimated from like compounds, by learned potentials and a fit to DFT's volumes"}, "values": {"band_gap_eV": 5.08, "gap_type": "indirect, but nearly direct", "valence_top_at": "zone-boundary point k = (0, 0.5, 1)", "conduction_bottom_at": "zone-boundary point k = (0, 0, 1.5)", "least_direct_gap_eV": 5.11, "least_direct_gap_at": "zone-boundary point k = (0, 0.5, 1)", "band_gap_with_spin_orbit_eV": null}, "ground_state": {"method": "r²SCAN", "program": "dft", "energy_above_hull_meV_per_atom": 0, "band_gap_eV": 0.98, "band_gap_with_spin_orbit_eV": 0.84, "magnetic_order": "ferromagnetic", "kind_of_order_is_decided_in_this_method": false}, "notes_on_the_results": {"notes": ["Both edges belong to the majority spin.", "HSE06 with spin–orbit coupling isn't set up here for magnets. The change that the coupling makes in r²SCAN would leave a gap of 4.94 eV, but what it does to this partly filled shell there needn't hold in HSE06.", "The remaining notes are on the crystal's structure and ground state.", "The crystal's relaxation began in space group Fm-3m with 10 atoms in the primitive cell, and didn't keep that symmetry.", "Its Eu has a moment of about 6 μB, which marks it as trivalent, or nearly so. The real trivalent ion has no moment in its ground state, since its orbital moment, which is left out here, cancels its spin. r²SCAN also puts its one empty majority-spin 4f level at or just above the Fermi level, which closes any real gap or makes it far too narrow.", "The magnetic order is undecided, since the lowest states are too close to rank with confidence."]}, "run_times": {"this_property": ["HSE06 single point with band energies (10 atoms, 25 k-points, bands at 4 k-points, spin-polarised): 52 s on 16 vCPUs (Intel Xeon)."]}}